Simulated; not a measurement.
{"formula": "Y3ZrAs4", "space_group": "Cmmm", "property": "relaxed structure and formation energy", "method": {"name": "r²SCAN", "program": "dft", "known_error": "On compounds other than oxides and halides in our tests, it missed measured formation enthalpies by 0.06 eV per atom and volumes by 1.6% on average. Its competing phases and elements may have used any of our builds. Put on one zero, their energies agreed within 0.13 meV per atom in nine of ten, but about one magnetic run in fifty ended in another state."}, "notes": ["A learned potential took the relaxation's first steps, and DFT finished it. No distortion of lower symmetry was looked for, except any that an order of spins or orbitals brings, so the crystal may be unstable against one.", "The hull is built from a list of measured and predicted phases of these elements, in the same method. Most of those were relaxed by a learned potential and then loosely by DFT, which in a few left the potential's cell as it was.", "In our tests the cohesive energies of 22 transition metals missed by 0.4 eV per atom on average, and a compound carries its elements' errors in proportion.", "The states at the Fermi level are averaged over about 0.1 eV.", "A label such as Y1 counts that element's sites, in the structure's order.", "The formation energy is relative to hcp Y (ferromagnetic in r²SCAN, unlike the real metal; the moments lower that metal by about 40 meV per Y atom), ω-Zr (lower in r²SCAN than its usual form) and black As (not its usual form).", "Our list of phases has no other structure of this formula, so none was compared."], "structure": {"cell": {"a": 8.101, "b": 11.421, "c": 4.039}, "sites": [["Y", "2a", 0, 0, 0], ["Y", "4f", 0.25, 0.25, 0.5], ["Zr", "2b", 0.5, 0, 0], ["As", "4h", 0.2605, 0, 0.5], ["As", "4i", 0, 0.2557, 0]], "relaxed_in": "r²SCAN", "before_relaxation": {"source": "a calculated one from the Alexandria database", "space_group": "Cmmm", "cell": {"a": 8.117, "b": 11.443, "c": 4.048}, "sites": [["Y", "2a", 0, 0, 0], ["Y", "4f", 0.25, 0.25, 0.5], ["Zr", "2b", 0.5, 0, 0], ["As", "4h", 0.26, 0, 0.5], ["As", "4i", 0, 0.2555, 0]]}}, "values": {"formation_energy_eV_per_atom": -1.679, "energy_above_hull_meV_per_atom": 16, "cohesive_energy_eV_per_atom": 5.37, "band_gap_eV": 0.0, "states_at_fermi_level_per_eV_per_atom": 0.23, "unenhanced_sommerfeld_coefficient_mJ_per_K2_per_mol_of_atoms": 0.54, "density_g_per_cm3": 5.84, "volume_Å3_per_atom": 23.35, "magnetic_order": "none", "dimensions_of_bonding": 3, "is_polar": false, "nearest_neighbours_Å": {"Zr–As": 2.79, "Y–As": 2.86}, "neighbours": {"Y1": "6 As at 2.92 Å [YAs₆ octahedron]", "Y2": "6 As at 2.86 Å [YAs₆ octahedron]", "Zr": "6 As (2 at 2.79 and 4 at 2.80 Å) [ZrAs₆ octahedron]", "As1": "2 Zr at 2.80 Å and 4 Y (2 at 2.86 and 2 at 2.92 Å)", "As2": "1 Zr at 2.79 Å and 5 Y (4 at 2.86 and 1 at 2.92 Å)"}, "lowest_mixture_of_other_formulas": [{"formula": "YAs", "space_group": "Fm-3m", "share_of_atoms": 0.75, "formation_energy_eV_per_atom": -1.816, "structure_is_from": "the Materials Project"}, {"formula": "ZrAs", "space_group": "P6_3/mmc", "share_of_atoms": 0.25, "formation_energy_eV_per_atom": -1.332, "structure_is_from": "the Materials Project"}], "energy_above_that_mixture_meV_per_atom": 16}, "notes_on_the_results": {"notes": ["Through its 6 As, Y1 shares edges with 10 Y and 2 Zr, and corners with 6 Zr. Through its 6 As, Y2 shares edges with 8 Y and 4 Zr, and corners with 6 Y (Y–As–Y 177°). Through its 6 As, Zr shares edges with 10 Y and 2 Zr, and corners with 6 Y.", "No lower state came from starting with parallel or opposed spins."]}, "run_times": {"relaxation_and_ground_state": ["The learned potential PET-MAD, first guess at the structure, which DFT may not use (8 atoms): 13 s on 4 vCPUs (Intel Xeon).", "r²SCAN single point, 8 runs (8 atoms): from 7 s (180 k-points, light settings) to 21 s (432 k-points) on 4 vCPUs, summing to 97 s.", "r²SCAN single point, 4 runs (16 atoms, spin-polarised, light settings): from 10 s (90 k-points) to 24 s (160 k-points) on 16 vCPUs, summing to 60 s.", "r²SCAN relaxation (8 atoms, 224 k-points, 4 steps): 8 s on 16 vCPUs (AMD EPYC).", "r²SCAN single point with band energies (8 atoms, 240 k-points, bands at 185 k-points): 9 s on 16 vCPUs (AMD EPYC).", "Together these used 28 vCPU-minutes."]}}